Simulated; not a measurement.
{"formula": "Y2CoGa2", "space_group": "C2/m", "property": "magnetic moments under pressure", "method": {"name": "r²SCAN, from cells of slightly less and more volume with the shape and atoms relaxed, at 0 K", "program": "dft", "known_error": "In our tests of r²SCAN on three strongly magnetic metals, the net moment's fall with pressure was within 12% of the measured one in two of them, but three times too small in YFe₂, and in 29 crystals whose d ln m/d ln V was 1 or more, another meta-GGA found no magnetic order in half, and typically differed by a factor of two in the rest."}, "notes": ["The remaining notes are on the crystal's structure and ground state.", "r²SCAN puts the magnetic metals Cr, Fe and Co too low in energy beside many of their compounds, so one that has been made can seem unstable, most of all where that element is among its competing phases.", "A non-collinear magnetic order, of which none was calculated, may be lower.", "r²SCAN can give a metal moments that are too large, or that the real one lacks, and can choose the wrong order."], "caution": "The crystal's structure or ground state is in some doubt; see the notes after the results.", "values": {"log_moment_slope_with_log_volume": 1.05, "hydrostatic_bulk_modulus_GPa": 74.9}, "structure": {"cell": {"a": 10.647, "b": 4.258, "c": 10.394, "beta": 118.83}, "sites": [["Y", "4i", 0.0114, 0, 0.3329], ["Y", "4i", 0.1896, 0, 0.1109], ["Co", "4i", 0.2776, 0, 0.6342], ["Ga", "4i", 0.3474, 0, 0.437], ["Ga", "4i", 0.4893, 0, 0.1211]], "relaxed_in": "r²SCAN", "starting_structure": "a calculated one from the Alexandria database"}, "ground_state": {"method": "r²SCAN", "program": "dft", "energy_above_hull_meV_per_atom": 53, "magnetic_order": "antiferromagnetic"}, "notes_on_the_results": {"notes": ["With 2% less and more volume (steps of 0.02 in ln V), and the shape and atoms relaxed, in the same magnetic order, the pressure changes by +1.56 and −1.44 GPa, which is a bulk modulus of 74.9 GPa. Each 1% of volume changes a by 0.40%, b by 0.30% and c by 0.31%, and the angles too.", "The integral of the spin density's size, which is 0.43 μB per atom, changes by −2.27% when squeezed and by +1.93% when stretched, so d ln m/d ln V is 1.05.", "The remaining notes are on the crystal's structure and ground state.", "In its magnetic order, a distortion shifts atoms by up to 0.04 Å, which is averaged out in the structure that is given."]}, "run_times": {"this_property": ["r²SCAN relaxation in a fixed cell, 9 runs (20 atoms, 240 k-points, spin-polarised): from 78 s (2 steps) to 8.6 min (4 steps) on 16 vCPUs, summing to 30 min."]}}